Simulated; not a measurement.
{"formula": "CdRhF5", "space_group": "C2/c", "property": "electric field gradients and quadrupole couplings", "method": {"name": "r²SCAN", "program": "dft", "known_error": "In our tests on 74 crystals, 83 quadrupole couplings of various elements lay typically 10% from the measured ones, and within 25% four times in five, though small ones can be far off."}, "notes": ["The gradients are for atoms at rest. Vzz is the tensor's principal value of largest size. A site's number counts its element's sites in the structure's order.", "The remaining notes are on the crystal's structure and ground state.", "In our tests on compounds of Rh, Ir, Pd, Pt or Au with oxygen or a halogen, the gap in r²SCAN was typically 30 to 50% narrower than HSE06's, which may itself be too wide."], "caution": "Some of these results are doubtful; see the notes after them.", "structure": {"cell": {"a": 8.904, "b": 6.528, "c": 7.538, "beta": 113.87}, "sites": [["Cd", "4e", 0, 0.4622, 0.25], ["Rh", "4a", 0, 0, 0], ["F", "4e", 0, 0.0958, 0.25], ["F", "8f", 0.0297, 0.299, 0.9793], ["F", "8f", 0.2365, 0.0543, 0.6305]], "relaxed_in": "r²SCAN", "starting_structure": "a calculated one from the Alexandria database"}, "values": {"sites": {"Cd": {"Vzz_1e21_V_per_m2": -6.74, "asymmetry": 0.23, "Vzz_axis": "towards a neighbouring F"}, "Rh": {"Vzz_1e21_V_per_m2": -8.86, "asymmetry": 0.79}, "F1": {"Vzz_1e21_V_per_m2": 16.6, "asymmetry": 0.83}, "F2": {"Vzz_1e21_V_per_m2": 14.3, "asymmetry": 0.59}, "F3": {"Vzz_1e21_V_per_m2": 19.7, "asymmetry": 0.02}}}, "ground_state": {"method": "r²SCAN", "program": "dft", "energy_above_hull_meV_per_atom": 51, "magnetic_order": "none"}, "notes_on_the_results": {"notes": ["Where the asymmetry is near 1, Vzz's sign and axis say little."]}, "run_times": {"this_property": ["r²SCAN single point with electric field gradients (14 atoms, 196 k-points): 24 s on 4 vCPUs (Intel Xeon)."]}}